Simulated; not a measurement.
{"formula": "Tl2TcBr4Cl2", "space_group": "C2/m", "property": "Bader charges", "method": {"name": "r²SCAN+rVV10, with Bader's analysis of the density", "program": "our DFT code", "known_error": "In our tests on over 100 crystals, our DFT code's and VASP's mean charges of an element differed by 0.01 e in the median, and by about 0.3 e at most, in perchlorates, where our DFT code's match a calculation with all the electrons."}, "notes": ["A Bader charge is not an oxidation state: in a salt it's usually smaller, and in an alloy it also counts how the atoms share the space.", "Our own script averages the atoms' charges, and gives any maximum of the density on a bond between two like atoms of a non-metal or metalloid to those atoms.", "The values leave out spin–orbit coupling.", "The remaining notes are on the crystal's structure and ground state.", "Without a U, the gap in r²SCAN+rVV10 of a compound with moments on an open d shell can be several times too narrow.", "r²SCAN+rVV10 can choose the wrong magnetic order, or give one to a crystal that really has none."], "structure": {"cell": {"a": 12.011, "b": 7.23, "c": 7.369, "beta": 127.24}, "sites": [["Tl", "4i", 0.2486, 0, 0.7276], ["Tc", "2a", 0, 0, 0], ["Br", "8j", 0.0231, 0.2449, 0.7823], ["Cl", "4i", 0.2435, 0, 0.2811]], "relaxed_in": "r²SCAN+rVV10", "starting_structure": "a calculated one from the Alexandria database"}, "values": {"mean_charges_e": {"Tl": 0.76, "Tc": 1.52, "Br": -0.48, "Cl": -0.56}, "mean_basin_volumes_Å3": {"Tl": 30.0, "Tc": 13.1, "Br": 31.7, "Cl": 27.4}}, "ground_state": {"method": "r²SCAN+rVV10", "program": "our DFT code", "energy_above_hull_meV_per_atom": 0, "magnetic_order": "antiferromagnetic"}, "run_times": {"this_property": ["Our DFT code, r²SCAN+rVV10 single point with Bader charges (18 atoms, 72 k-points, spin-polarised): 39 s on 16 vCPUs (Intel Xeon)."]}}